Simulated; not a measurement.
{"material": "amorphous Ge₃₁As₂₂S₂₆Se₂₁", "nominal_atomic_percent": {"As": 22.0, "Ge": 31.0, "S": 26.0, "Se": 21.0}, "how_its_cells_were_made": "A learned potential (a NEP) cooled 6 melts of about 100 atoms (starting temperature 1200 K) at 0.7 K/ps, under 0.3 GPa, and another, PET-MAD, annealed them. VASP, in r²SCAN+rVV10 without spin, then relaxed each glass's atoms and volume at 0 K. The melts were cooled under a load, which was chosen to bring six trial glasses near their measured densities. So fast a quench leaves more disorder than a real glass has, and the composition may really crystallise or unmix.", "cell": "Number 5 of 6. One cell's values scatter about the glass's.", "atoms_in_the_cell": {"As": 22, "Ge": 31, "S": 26, "Se": 21}, "structure": {"method": "A learned potential's quench, last relaxed in r²SCAN+rVV10 by our DFT code.", "cubic_cell_side_angstrom": 13.725, "positions_angstrom": {"As": [[1.3, 0.22, 2.0], [3.56, 11.89, 9.05], [10.0, 1.71, 12.48], [7.8, 2.69, 13.22], [6.53, 2.87, 10.09], [8.24, 9.63, 4.63], [0.88, 0.43, 8.11], [4.59, 9.99, 10.31], [5.71, 8.79, 8.49], [3.73, 7.38, 7.8], [8.46, 4.43, 10.43], [9.15, 13.16, 12.85], [5.56, 4.28, 8.29], [3.58, 10.67, 1.8], [10.03, 13.15, 1.49], [6.24, 7.15, 10.28], [7.5, 5.81, 8.62], [3.02, 8.56, 2.95], [3.8, 4.86, 5.01], [11.01, 1.67, 1.04], [12.84, 2.25, 7.77], [4.2, 5.8, 9.71]], "Ge": [[10.78, 8.93, 6.9], [2.15, 5.11, 13.53], [4.36, 6.92, 1.74], [1.38, 11.47, 2.45], [12.67, 8.96, 10.91], [1.89, 8.63, 0.47], [9.69, 6.85, 0.26], [0.52, 3.82, 10.08], [2.69, 11.03, 5.76], [6.78, 7.31, 1.98], [13.19, 0.68, 0.36], [12.95, 6.0, 7.43], [4.81, 0.63, 6.61], [7.29, 0.84, 4.82], [9.33, 8.79, 12.43], [9.14, 7.43, 4.16], [9.81, 10.02, 9.08], [0.46, 4.45, 4.6], [11.13, 11.98, 12.04], [7.94, 0.49, 2.39], [10.24, 3.69, 8.94], [6.66, 11.18, 10.87], [6.11, 0.81, 13.16], [2.44, 1.64, 12.18], [13.08, 6.87, 12.61], [0.38, 8.36, 3.3], [1.78, 12.09, 10.77], [0.06, 1.63, 3.57], [8.6, 1.54, 6.79], [11.82, 0.53, 6.34], [5.05, 11.78, 3.8]], "S": [[6.2, 13.24, 1.28], [5.84, 13.29, 11.25], [3.9, 6.78, 13.3], [12.29, 5.23, 5.43], [9.9, 13.43, 6.99], [9.64, 3.5, 6.77], [12.93, 8.33, 7.38], [0.49, 6.59, 0.91], [0.82, 10.53, 4.5], [7.47, 6.06, 3.71], [7.59, 6.15, 0.2], [1.08, 5.82, 11.47], [11.52, 5.58, 9.11], [5.44, 2.05, 4.81], [9.44, 8.14, 10.28], [6.54, 12.82, 6.0], [8.05, 11.4, 9.08], [1.92, 6.12, 4.81], [13.1, 12.47, 12.98], [0.18, 13.55, 10.16], [11.27, 9.87, 12.88], [0.4, 2.34, 12.88], [11.41, 1.88, 9.51], [1.18, 2.44, 5.37], [2.64, 2.6, 10.18], [4.59, 10.05, 5.38]], "Se": [[1.22, 9.84, 11.38], [4.28, 2.4, 13.51], [13.4, 12.58, 6.68], [5.17, 6.61, 5.99], [13.71, 3.73, 2.41], [11.51, 1.15, 4.08], [2.7, 13.06, 12.74], [13.49, 9.95, 1.5], [4.35, 4.71, 2.65], [7.91, 2.82, 1.86], [7.49, 10.22, 12.92], [10.61, 10.32, 4.93], [11.13, 5.35, 12.87], [7.5, 9.66, 2.32], [1.33, 5.14, 8.04], [3.1, 13.19, 4.88], [10.77, 7.31, 2.36], [7.27, 1.06, 8.72], [11.62, 11.49, 9.73], [1.94, 10.51, 7.93], [9.65, 6.9, 6.41]]}}, "density": {"method": "The volume that VASP's r²SCAN+rVV10 gave after the learned potential's quench.", "known_error": "It was about 4% under the measured density in 32 chalcogenide glasses and films.", "g_per_cm3": 4.1}, "thermal_conductivity": {"method": "Calculated by the harmonic theory of Allen and Feldman, in r²SCAN+rVV10 without spin, by our plane-wave PAW DFT code. That relaxed the cell's atoms again at its volume, to 0.003 eV/Å, and found its force constants by perturbation theory, at 300 eV and Γ. They were interpolated to 4×4×4 wavevectors, with the long-ranged forces of the Born charges. A mode's diffusivity sums its couplings to the others by the heat flux, and we gave that sum's delta function a Gaussian's standard deviation of 0.52 meV, which is four spacings of the lower half of the modes. The modes have Bose–Einstein statistics, and the structure is frozen at every temperature. Anharmonicity, the long free paths of sound waves, any electrons' heat and a film's interfaces are left out.", "known_error": "It usually reads low, and it failed its check on changes. For about 35 chalcogenide glasses and films at room temperature, it gave a median of about 0.75 of the measured value, and 0.6 to 1.15 for eight in ten. Most bulk selenides read about 0.7, as did Ge₂Sb₂Te₅, the best-measured film, while one laboratory's films and two Te-rich glasses mostly read high. It followed the changes among bulk Ge–Ga–Se glasses, but among like tellurides it did worse than assuming none. Other temperatures are unchecked, and many such glasses soften or crystallise below 600 K.", "at_300_k_w_per_m_k": 0.201, "along_x_y_and_z_at_300_k_w_per_m_k": [0.22, 0.174, 0.208], "by_temperature_w_per_m_k": {"100 K": 0.172, "150 K": 0.188, "200 K": 0.195, "250 K": 0.199, "300 K": 0.201, "400 K": 0.203, "500 K": 0.204, "600 K": 0.205}}, "dielectric_response": {"method": "Perturbation theory in r²SCAN+rVV10 by our DFT code, on one shifted k-point, with the ions' part from the harmonic modes at Γ. One soft mode can dominate that part in a cell.", "known_error": "These weren't checked against measurements, and defect levels in a quenched cell's gap can inflate them. In 99 chalcogenide cells the electronic constant was a median 6% above that of a method in VASP, and the static one 9%. In this cell, the program warned that the k-points may be too few for this response.", "electronic_dielectric_constant": 8.54, "static_dielectric_constant": 12.8, "mean_born_charges_e": {"As": 0.24, "Ge": 2.41, "S": -1.93, "Se": -1.41}}, "run_times": ["r²SCAN+rVV10 relaxation, perturbation theory with a field and Allen–Feldman sums in our DFT code (100 atoms): 684 s on 16 vCPUs (AMD EPYC)."]}